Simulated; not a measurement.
{"formula": "HgCdTe2", "space_group": "R3m", "property": "a calculation that gave no result", "of": {"calculation": "band gap's change with temperature"}, "method": {"name": "the non-adiabatic theory of Allen, Heine and Cardona, with r²SCAN's electrons and harmonic phonons from displaced atoms in a supercell", "program": "dft"}, "notes": ["The remaining notes are on the crystal's structure and ground state.", "With spin–orbit coupling a gap in r²SCAN+rVV10 is usually too narrow, so it needn't be nearer the real one than the gap without."], "caution": "The crystal's structure or ground state is in some doubt; see the notes after the results.", "structure": {"cell": {"a": 4.615, "c": 22.558}, "sites": [["Hg", "3a", 0, 0, 0], ["Cd", "3a", 0, 0, 0.4997], ["Te", "3a", 0, 0, 0.1255], ["Te", "3a", 0, 0, 0.6249]], "relaxed_in": "r²SCAN+rVV10", "starting_structure": "a calculated one from the Materials Project"}, "ground_state": {"method": "r²SCAN+rVV10", "program": "dft", "energy_above_hull_meV_per_atom": 4, "magnetic_order": "none"}, "notes_on_the_results": {"notes": ["The long polar waves need the crystal's Born charges, which couldn't be had. In r²SCAN the least direct gap is under our limit of 0.3 eV, below which the response to a field may not be converged.", "The remaining notes are on the crystal's structure and ground state.", "In r²SCAN+rVV10, a gap as narrow as this crystal's is often half the real one, or less."]}, "run_times": {"this_calculation": ["r²SCAN single point (4 atoms, 256 k-points): 10 s on 4 vCPUs (AMD EPYC).", "r²SCAN DFPT permittivity and Born charges with their ground state (4 atoms, 256 k-points, 1,372-point k-mesh for the density and further k-points of its own for the field's response): 69 s on 16 vCPUs (AMD EPYC).", "The learned potential PET-OMAD, relaxation, and quasi-harmonic phonons in supercells (4-atom unit cell): 35 s on 4 vCPUs (AMD EPYC).", "Together these used 21 vCPU-minutes."]}}